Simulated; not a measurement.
{"formula": "Zn2WO4", "space_group": "C2/c", "property": "point defect", "of": {"defect": "Re on W's site"}, "method": {"name": "r²SCAN supercell at one k-point, searched from several starting structures in PBEsol, relaxed in VASP, given its energies by single points in our DFT code, corrected for its size, and set against HSE06's band edges", "program": "VASP 6.6.1 for the supercells' structures, with our DFT code for their energies, our DFT code for the band edges and the permittivity, and pydefect 0.10.1 for the correction", "known_error": "Twenty donors' levels were 0.15 eV from measured ones on average, but the seven deeper than 0.1 eV were 0.4 off and the worst 1.4; formation energies were 0.5 eV off for Schottky and Frenkel pairs, nearly all in halides, and a like calculation of neutral oxygen vacancies was 0.8 eV off. All those tests but the oxygen vacancies' had VASP's energies for the supercells, and not our DFT code's. The cells weren't relaxed again in our DFT code, which would usually change the energies only slightly. A capture's relaxation and emission peak are more sensitive to that."}, "notes": ["Charges from +3 to −3 were calculated, in a supercell of 70 atoms whose images lie 10.2 Å apart. There, at one mean-value k-point, away from Γ, VASP relaxed 31 defect structures with PBEsol, and then, with r²SCAN, the best at each charge that the defect held. A relaxation stops, often at its first step in the second functional, once it is predicted to gain under 4 meV more in the first or 8 meV in the second, and that gain is counted. One that runs out of steps may have up to 50 meV left. The size correction (after Kumagai and Oba) uses a static permittivity of 13 to 31 by axis.", "Spin–orbit coupling is left out, though it is strong in the 5d shell of Re, so any level or spin that involves that shell is less sure.", "The remaining notes are on the crystal's structure and ground state.", "The gap in r²SCAN is typically 20 to 30% too narrow, by our tests."], "caution": "Some of these results are doubtful; see the notes after them.", "structure": {"cell": {"a": 7.924, "b": 10.906, "c": 4.787, "beta": 115.23}, "sites": [["Zn", "8f", 0.1433, 0.1192, 0.4662], ["W", "4e", 0, 0.6029, 0.25], ["O", "8f", 0.1522, 0.4502, 0.1577], ["O", "8f", 0.1512, 0.2948, 0.676]], "relaxed_in": "r²SCAN", "starting_structure": "a calculated one from the Open Quantum Materials Database"}, "values": {"host_band_gap_eV": 1.87, "stable_charges": [1, 0, -1, -2, -3], "transition_levels": [{"charges": "+1/0", "above_valence_band_eV": 0.5, "below_conduction_band_eV": 1.37}, {"charges": "0/-1", "above_valence_band_eV": 0.9, "below_conduction_band_eV": 0.97}, {"charges": "-1/-2", "above_valence_band_eV": 1.5, "below_conduction_band_eV": 0.37}, {"charges": "-2/-3", "above_valence_band_eV": 1.66, "below_conduction_band_eV": 0.21}], "formation_energy_with_fermi_level_at_valence_band_top_eV": {"+1": 2.44, "0": 2.95, "-1": 3.84, "-2": 5.34, "-3": 7.0}, "formation_energy_with_fermi_level_in_mid_gap_eV": 2.91, "growth_for_these_energies": {"favours_the_defect": "most", "chemical_potentials_from_elements_at_0_K_eV": {"Re": 0.0, "W": -0.1}, "in_equilibrium_with": ["the phases into which the crystal would decompose, in its place", "solid Zn₂W₃O₈ from our own calculations", "solid W₅Re₂₄ (structure by analogy)", "solid ZnWO₄ from the Materials Project"]}, "unpaired_electrons": {"+1": 0, "0": 1, "-1": 2, "-2": null, "-3": null}, "capture_of_a_carrier": {"charge_before": 0, "captures": "electron", "zero_phonon_line_eV": 0.97, "relaxation_energy_eV": 0.6, "mean_phonon_energy_meV": 75, "huang_rhys_factor": 8.0, "classical_barrier_to_nonradiative_capture_eV": 0.06, "emission_peak_if_radiative_eV": null, "emission_width_at_300_K_eV": null}}, "ground_state": {"method": "r²SCAN", "program": "our DFT code", "energy_above_hull_meV_per_atom": 92, "magnetic_order": "none"}, "notes_on_the_results": {"notes": ["Aligned by the mean electrostatic potential, HSE06's valence-band top lies 0.14 eV below r²SCAN's, and its conduction-band bottom 0.36 eV above r²SCAN's, whose gap is 1.37 eV with the supercell's settings. These values leave out spin–orbit coupling, which narrows the ground state's gap by 0.05 eV. Unless it is said below, a deep level stays put while those edges move, so its depth changes by that edge's shift.", "The formation energies and levels are from single points in our DFT code with r²SCAN, at the same k-point, on the structures that VASP relaxed: the perfect cell's and the defect's at charges of +1, 0, −1, −2 and −3, and also as the trapped hole distorts it. The elements' energies are our DFT code's too, as the chemical potentials are. The structures, the spins, the orbitals that decide which states count and the relaxation that follows a capture are VASP's. So are r²SCAN's own gap and band edges above, and the energy by which the perfect crystal traps a carrier, which therefore compares only roughly with the energies here.", "At a charge of +1, it has 5 O at 1.77 to 2.16 Å, where W had 5 O at 1.78 to 2.21 Å. At a charge of 0, with one unpaired electron and 72% of the atoms' spin on one Re, it has 6 O at 1.82 to 2.19 Å, where W had 6 O at 1.78 to 2.21 Å. At a charge of −1, with two unpaired electrons and 77% of the atoms' spin on one Re, it has 6 O at 1.87 to 2.19 Å, where W had 6 O at 1.78 to 2.21 Å. At a charge of −2, with three unpaired electrons and 78% of the atoms' spin on one Re, it has 6 O at 1.93 to 2.15 Å, where W had 6 O at 1.78 to 2.21 Å. At a charge of −3, it has 6 O at 1.86 to 2.20 Å, where W had 6 O at 1.78 to 2.21 Å, and lies 0.4 Å off the site.", "These energies put the crystal 92 meV per atom above its competing phases of other formulas, so it is taken as level with them, which narrows the chemical potentials' range or fixes them.", "At a charge of 0 the defect can capture an electron from the conduction-band bottom, which frees 0.97 eV. The atoms then move, by 1.8 amu^½ Å in mass-weighted distance, and give 0.60 eV to phonons, so the emission peaks at 0.37 eV. Of that relaxation, 0.20 eV is the correction for the cell's size, mostly for the ions' polarisation beyond it. The motion and its forces are only those within the cell. By the forces that set off that motion, the phonons' mean energy is 75 meV, and so the Huang–Rhys factor is 8.0. That makes the band 0.50 eV wide at half its height in the cold, and 0.53 eV at 300 K. The two states' parabolas cross 0.06 eV up, which is the classical barrier to capture without light. Any error in HSE06's gap passes into these energies. Stiff modes rule the phonons' mean energy, so the Huang–Rhys factor is a lower bound. This isn't the light of a transition within Re's own d or f shells, which wasn't calculated. By these energies so much of what the capture frees goes to phonons that it would hardly give light, so its peak and width are only for information. The electron is taken from its band's edge, though by this method it first traps itself in this crystal, by 0.22 eV, which would lower the zero-phonon line by as much. In our tests in GaN, this method's emission peaks were 0.15 to 0.9 eV too low.", "Where Re has a partly filled d or f shell, its levels are less sure, since r²SCAN misplaces such a shell. The spin isn't settled, since with one unpaired electron the charge of −2 lies only about 0.15 eV higher than with three; and with two unpaired electrons the charge of −3 lies only about 0.02 eV higher than with none. That near the conduction-band bottom, and at so high a charge, (−2/−3) may not lie in the gap at all, given the error of the correction for the cell's size.", "O₂ is taken as no richer than at 1000 K and 1 bar, and all else is at 0 K. No growth is in equilibrium with so unstable a crystal. Its own atoms' chemical potentials are on average 0.09 eV higher than those that are used, and one element's may be many times that, which would shift the formation energies, but not the levels.", "The level (−2/−3) lies inside r²SCAN's own conduction band, and would leave the gap if it moved with that edge to HSE06's. By this method, the last electron at a charge of −3 is bound hardly more deeply, if at all, than one that traps itself in the perfect crystal, which gains 0.22 eV with its self-interaction avoided. So it may belong or pass to the host, and that charge may not be stable. The charge −2 is stable by only 0.08 eV, which is within this method's error, so it may not be stable at all. Each charge's spin was chosen at a k-point that splits degenerate levels, and in PBEsol unless another came close there, so a higher one may be the true one. Only the nearest neighbours are listed, so longer bonds may be left out."]}, "run_times": {"this_property": ["Our DFT code, r²SCAN single point (14 atoms, 60 k-points): 7 s on 4 vCPUs (AMD EPYC).", "Our DFT code, HSE06 single point with band energies (14 atoms, 90 k-points, bands at 4 k-points): 2.4 min on 16 vCPUs (AMD EPYC).", "Our DFT code, r²SCAN single point with band energies (14 atoms, 96 k-points, bands at 4 k-points): 11 s on 4 vCPUs (AMD EPYC).", "Our DFT code, r²SCAN DFPT Γ-point phonons, permittivity and Born charges with their ground state (14 atoms, 144 k-points, further k-points of its own for the field's response): 2.7 min on 16 vCPUs (AMD EPYC).", "pydefect, finite-size charge corrections, 48 runs: 2 to 4 s each on 4 vCPUs, summing to 2.1 min.", "Our DFT code, r²SCAN single point, 7 runs (70 atoms, 1 k-point): from 16 s to 50 s (both of those: charged cell) on 4 vCPUs (Intel Xeon), summing to 3.4 min.", "Our DFT code, r²SCAN single point with band energies (14 atoms, 96 k-points, bands at 15 k-points): 23 s on 4 vCPUs (Intel Xeon).", "Its runs, timed or not, include those on the perfect crystal, and any on an element, but not those behind its hull of competing phases."]}}